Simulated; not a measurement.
{"formula": "Ti5Ru6Zn", "space_group": "Immm", "property": "electric field gradients and quadrupole couplings", "method": {"name": "r²SCAN", "program": "dft", "known_error": "In our tests on 74 crystals, 83 quadrupole couplings of various elements lay typically 10% from the measured ones, and within 25% four times in five, though small ones can be far off."}, "notes": ["The gradients are for atoms at rest. Vzz is the tensor's principal value of largest size. A coupling is the size of eQVzz/h, for the isotope's tabulated quadrupole moment Q (Stone, IAEA, INDC(NDS)-0833, 2021). A site's number counts its element's sites in the structure's order."], "caution": "Some of these results are doubtful; see the notes after them.", "values": {"sites": {"Ti1": {"Vzz_1e21_V_per_m2": -2.25, "asymmetry": 0.14, "isotope": "49Ti", "quadrupole_coupling_size_MHz": 13.5, "highest_NQR_line_MHz": 2.88}, "Ti2": {"Vzz_1e21_V_per_m2": 0.82, "asymmetry": 0.15, "isotope": "49Ti", "quadrupole_coupling_size_MHz": 4.92, "highest_NQR_line_MHz": 1.05}, "Ti3": {"Vzz_1e21_V_per_m2": 0.3, "asymmetry": 0.65, "isotope": "49Ti", "quadrupole_coupling_size_MHz": 1.81, "highest_NQR_line_MHz": 0.37}, "Ru1": {"Vzz_1e21_V_per_m2": 5.34, "asymmetry": 0.53, "isotope": "101Ru", "quadrupole_coupling_size_MHz": 59.4, "highest_NQR_line_MHz": 17.0}, "Ru2": {"Vzz_1e21_V_per_m2": -2.72, "asymmetry": 0.89, "isotope": "101Ru", "quadrupole_coupling_size_MHz": 30.2, "highest_NQR_line_MHz": 8.14}, "Zn": {"Vzz_1e21_V_per_m2": -0.17, "asymmetry": 0.82, "Vzz_axis": "along a", "isotope": "67Zn", "quadrupole_coupling_size_MHz": 0.508, "highest_NQR_line_MHz": 0.139}}}, "structure": {"cell": {"a": 4.316, "b": 6.129, "c": 12.885}, "sites": [["Ti", "2a", 0, 0, 0], ["Ti", "4i", 0, 0, 0.3412], ["Ti", "4j", 0.5, 0, 0.1686], ["Ru", "4h", 0, 0.2575, 0.5], ["Ru", "8l", 0, 0.2474, 0.1686], ["Zn", "2d", 0.5, 0, 0.5]], "relaxed_in": "r²SCAN", "starting_structure": "a guess, made by putting other elements into another crystal's structure, and relaxing or resizing it with learned potentials"}, "ground_state": {"method": "r²SCAN", "program": "dft", "energy_above_hull_meV_per_atom": 0, "magnetic_order": "none"}, "notes_on_the_results": {"notes": ["At Zn, a coarser mesh of k-points changes the gradient by 12%.", "At Ti1, Ti2, Ti3, Ru1 and Ru2, a coarser mesh of k-points may change the gradient by up to a quarter, or by 0.04 × 10²¹ V/m² where it is small.", "Where the asymmetry is near 1, Vzz's sign and axis say little."]}, "run_times": {"this_property": ["r²SCAN single point with electric field gradients, 2 runs (12 atoms): 12 s (540 k-points) and 13 s (1,125 k-points) on 16 vCPUs (AMD EPYC)."]}}